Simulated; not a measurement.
{"molecule": "TeO(OH)2", "what": "The cross section and rate for the ionisation of dihydroxooxotellurium by electrons, with its polarisability, in the gas", "formula": "H2O3Te", "ligands": {"OH": "hydroxo"}, "about": "Each species is calculated as one molecule in vacuum, in its lowest form found. Molecules are chosen to fill series, and some have never been made.", "series": ["The ions of MO(OH)2, in the gas", "The ions of Te(O)X2, in the gas", "The ions of TeOₙ(OH)2, in the gas", "The ions of TeO(OH)ₙ, in the gas"], "method": {"structure": "The lowest form found of the neutral, a singlet, from starts that the learned potential OrbMol-v2 proposed. It was relaxed in ωB97X-D3(BJ), in PySCF.", "cross_section": "The binary-encounter-Bethe (BEB) model of Kim and Rudd (Phys. Rev. A 50, 3954), a formula with no fitted constant, on the binding and kinetic energies of Hartree–Fock orbitals from PySCF 2.15.1. Those are in def2-TZVP. The level with the largest share (83%) of the orbital that ωB97X-D3(BJ)'s ion lacks is moved to ωB97M-V's vertical ionisation energy, as is any that lies above that, and the others keep Hartree–Fock's energies, which are often too deep. The rates depend strongly on those levels, so they're rougher than the peak. It's the total over all the ions that a collision gives, but leaves out excitation followed by autoionisation. Orbitals of like energies are listed together. Atoms beyond Ne have that basis uncontracted, and SBKJC core potentials, after Huo and Kim (Chem. Phys. Lett. 319, 576). Ionisation from those cores is left out.", "on_G₀W₀'s_levels": "The same sum, on ωB97X-D3(BJ)'s orbitals in that basis, with their binding energies from PySCF's G₀W₀ (density-fitted, by analytic continuation), and with no level moved. Each estimates a band of the photoelectron spectrum, without spin–orbit coupling, though beyond about 20 eV a real band often breaks up into satellites. Levels that DFT puts deeper than 40 eV only keep DFT's energies, and are marked so. A level's make-up is Löwdin's, in the free atoms' orbitals.", "dipole_and_polarisability": "ωB97M-V without its VV10 term, in PySCF, with all electrons in x2c-TZVPPall and diffuse functions. The polarisability is the electronic part alone, from the dipole in small static fields."}, "checks_against_measurements": ["On 13 measured peak cross sections of main-group molecules (etchants, CO2 and halides of Si, Ga, Ge and Sn), BEB on Hartree–Fock's levels is off by a mean of 1.54 Å² (20.6%), and it misses the limits that were set beforehand (20% in values, 50% in their differences, and 85% of those with the right sign). Its mean signed error is -9.8%, and its largest is 3.71 Å². Its differences between related molecules are 38% off, and 10 of the 11 that are clearly not zero have the right sign. On those 13, BEB on G₀W₀'s levels is off by 22.7%, and misses the limits too. On 7 more (alcohols, oxides of nitrogen and C2H2), which are too few to judge, the two are off by 12.5% and 20.6%, or 16.1% and 19.5% with a rough value for SiMe4.", "The rates, and the cross sections away from the peak, aren't checked.", "On 240 measured photoelectron bands up to 20 eV, of 50 small closed-shell molecules with no metal (matched in order), G₀W₀ is off by a mean of 0.24 eV (1.6%) and at most 1.0 eV, which passes the limit of 3% that was set beforehand. On 58 measured first bands of closed shells, many with heavy atoms, G₀W₀ is off by a mean of 0.15 eV (1.3%) and at most 0.5 eV, which passes the limit of 3% that was set beforehand. Radicals' aren't checked.", "On 16 measured polarisabilities (of hydrides, halides, three metallocenes and OsO4), ωB97M-V is off by a mean of 0.31 Å³ (3.6%), which passes the limit of 6% that was set beforehand, as do its trends. It had no case like this one, so this counts as unchecked."], "vertical_ionisation_energy_eV": {"ωB97M-V": 10.43, "PBE0-D3(BJ)": 10.31, "r²SCAN-D4": 10.28, "B2GP-PLYP-D3(BJ)": 10.59, "CCSD(T)": 10.59}, "Hartree–Fock_orbitals_[binding_eV,kinetic_eV,electrons]": [[11.6, 47.4, 2, "moved to the ionisation energy"], [12.4, 58.3, 2], [13.2, 50.9, 2], [14.3, 62.3, 2], [14.5, 54.5, 2], [16.2, 45.7, 2], [16.2, 53.1, 2], [18.1, 53.0, 2], [19.1, 49.4, 2], [22.9, 34.9, 2], [34.0, 71.1, 2], [36.7, 72.7, 2], [37.6, 65.2, 2], [559.8, 794.6, 6]], "BEB_cross_section_Å²": {"12 eV": 0.148, "15 eV": 0.714, "20 eV": 2.28, "30 eV": 4.98, "50 eV": 7.53, "70 eV": 8.37, "100 eV": 8.49, "200 eV": 7.15, "500 eV": 4.4, "1000 eV": 2.72}, "its_peak": {"eV": 88, "Å²": 8.53}, "BEB_rate_coefficient_for_Maxwellian_electrons_m³_per_s": {"kT = 2 eV": {"value": 1.1e-16, "with_the_methods'_highest_and_lowest_ionisation_energies": [1e-16, 1.2e-16]}, "kT = 3 eV": {"value": 1.1e-15, "with_the_methods'_highest_and_lowest_ionisation_energies": [1e-15, 1.1e-15]}, "kT = 5 eV": {"value": 8.2e-15, "with_the_methods'_highest_and_lowest_ionisation_energies": [8e-15, 8.3e-15]}, "kT = 10 eV": {"value": 4.9e-14, "with_the_methods'_highest_and_lowest_ionisation_energies": [4.8e-14, 4.9e-14]}}, "on_G₀W₀'s_levels": {"G₀W₀_levels_[binding_eV,kinetic_eV,electrons,make-up]": [[10.6, 55.9, 2, "83% O 2p"], [10.9, 60.6, 2, "96% O 2p"], [12.2, 50.5, 2, "66% O 2p, 21% Te 5p"], [12.5, 63.2, 2, "98% O 2p"], [12.8, 57.4, 2, "94% O 2p"], [14.4, 53.6, 2, "81% O 2p"], [14.5, 42.2, 2, "65% O 2p, 28% Te 5p"], [16.4, 53.8, 2, "64% O 2p"], [17.7, 49.8, 2, "72% O 2p"], [20.9, 36.4, 2, "39% Te 5s, 37% O 2p"], [28.7, 71.0, 2, "77% O 2s"], [31.5, 73.2, 2, "76% O 2s"], [32.2, 62.6, 2, "66% O 2s"], [523.2, 793.9, 6, "100% O 1s", "DFT's"]], "BEB_cross_section_Å²": {"12 eV": 0.188, "15 eV": 1.11, "20 eV": 3.11, "30 eV": 6.11, "50 eV": 8.91, "70 eV": 9.74, "100 eV": 9.77, "200 eV": 8.13, "500 eV": 4.96, "1000 eV": 3.05}, "its_peak": {"eV": 84, "Å²": 9.85}, "BEB_rate_coefficient_for_Maxwellian_electrons_m³_per_s": {"kT = 2 eV": 1.6e-16, "kT = 3 eV": 1.5e-15, "kT = 5 eV": 1.1e-14, "kT = 10 eV": 6.1e-14}, "agreement": "Its first level, at 10.61 eV, is 2% above ωB97M-V's vertical ionisation energy. Its peak is 16% above that on Hartree–Fock's levels, and its rate at kT = 3 eV is 40% above theirs."}, "in_ωB97M-V": {"dipole_moment_D": 1.4, "mean_polarisability_Å³": 7.19}, "atoms_in_ωB97X-D3(BJ)_Å": "Te 0.000 0.000 0.000; O 1.174 1.328 -0.034; O 0.416 -0.793 1.699; H 1.256 -0.430 2.014; O 0.890 -1.284 -1.116; H 1.807 -1.004 -1.245", "run_times": ["ωB97X-D3(BJ) relaxations of a neutral species, with its vibrations, and its single points in four functionals and with spin–orbit coupling, and its ions at that structure, its Hartree–Fock orbitals and its dipole in small fields, in PySCF (6 atoms): 301 s on 4 vCPUs (AMD EPYC).", "ωB97X-D3(BJ) single points of a neutral and its cation, with the neutral's Hartree–Fock orbitals and G0W0 levels, in PySCF (6 atoms): 27 s on 4 vCPUs (AMD EPYC)."]}